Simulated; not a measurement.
{"formula": "ScGaI4", "space_group": "C2/m", "property": "spin–orbit splittings at the band edges", "method": {"name": "r²SCAN with spin–orbit coupling", "program": "dft", "known_error": "In our tests on 11 semiconductors with no atom heavier than tellurium, r²SCAN's split-off energies were typically 5% under the measured ones (in Carrier and Wei, arXiv:cond-mat/0403409), while its gaps are usually too narrow, and its spin splittings have had only one test against measurement (Sakano et al., arXiv:1205.3005)."}, "notes": ["The bands, and so the gap, were made self-consistent with spin–orbit coupling, with no atom moved.", "The crystal has an inversion, which with time reversal keeps every level twofold, so no band's spins are split.", "Coordinates of k are in the reciprocal axes of the conventional cell."], "caution": "The crystal's structure or ground state is in some doubt; see the notes after the results.", "values": {"r²SCAN_gap_without_the_coupling_eV": 0.61, "r²SCAN_gap_with_the_coupling_eV": 0.55, "valence_top_at": "zone-boundary point k = (0, 0, 0.5)", "conduction_bottom_at": "Γ", "valence_spin_splitting_meV": 0, "valence_spin_splitting_coefficient_α_eV_Å": 0, "conduction_spin_splitting_meV": 0, "conduction_spin_splitting_coefficient_α_eV_Å": 0}, "structure": {"cell": {"a": 15.279, "b": 4.228, "c": 7.828, "beta": 118.25}, "sites": [["Sc", "2a", 0, 0, 0], ["Ga", "2d", 0, 0.5, 0.5], ["I", "4i", 0.1241, 0, 0.8236], ["I", "4i", 0.3753, 0, 0.7334]], "relaxed_in": "r²SCAN+rVV10", "starting_structure": "a calculated one from the Alexandria database"}, "ground_state": {"method": "r²SCAN+rVV10", "program": "dft", "energy_above_hull_meV_per_atom": 60, "magnetic_order": "none"}, "notes_on_the_results": {"notes": ["Without the coupling, neither edge is a threefold level that lies clear of the other bands, so no split-off energy is given.", "The remaining notes are on the crystal's structure and ground state.", "At its size, the gap in r²SCAN+rVV10 is typically 20 to 40% too narrow, by our tests, and can be under half the real one."]}, "run_times": {"this_property": ["r²SCAN single point, 2 runs (6 atoms): 5 s (48 k-points) and 34 s (200 k-points) on 4 vCPUs (Intel Xeon).", "r²SCAN single point with band energies (6 atoms, 108 k-points, bands at 147 k-points): 5 s on 16 vCPUs (AMD EPYC).", "r²SCAN single point with band energies (6 atoms, 108 k-points, bands at 16 k-points): 12 s on 4 vCPUs (Intel Xeon).", "r²SCAN+SOC single point with band energies (6 atoms, 64 k-points, with a search for the band edges over many further k-points): 12 s on 16 vCPUs (Intel Xeon).", "Together these used 7.9 vCPU-minutes."]}}